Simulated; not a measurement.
{"formula": "K3NaFe2O8", "space_group": "P-3m1", "property": "band gap", "method": {"name": "HSE06, without phonons or spin–orbit coupling", "program": "dft", "known_error": "In our tests on 44 magnetic insulators of 3d metals, HSE06 missed the measured gap, mostly an edge of absorption, by 0.7 eV on average, and was usually too wide."}, "notes": ["Whether the gap is direct is judged in the zone of the magnetic cell, which is twice as large as the crystal's primitive cell and folds its bands.", "Excitations within a partly filled d shell can absorb light far below this gap.", "The remaining notes are on the crystal's structure and ground state.", "r²SCAN+U can choose the wrong magnetic order, or give one to a crystal that really has none."], "structure": {"cell": {"a": 5.77, "c": 7.485}, "sites": [["K", "1a", 0, 0, 0], ["K", "2d", "1/3", "2/3", 0.3407], ["Na", "1b", 0, 0, 0.5], ["Fe", "2d", "1/3", "2/3", 0.7776], ["O", "2d", "1/3", "2/3", 0.9933], ["O", "6i", 0.1798, 0.8202, 0.6971]], "relaxed_in": "r²SCAN+U (U = 2.5 eV on Fe)", "starting_structure": "a calculated one from the Materials Project"}, "values": {"band_gap_eV": 3.43, "gap_type": "indirect, but nearly direct", "least_direct_gap_eV": 3.45, "sizes_of_the_largest_moments_within_atomic_spheres_μB": {"Fe": 1.44}}, "ground_state": {"method": "r²SCAN+U", "program": "dft", "energy_above_hull_meV_per_atom": 88, "band_gap_eV": 2.05, "magnetic_order": "antiferromagnetic"}, "run_times": {"this_property": ["HSE06 single point with band energies (28 atoms, 18 k-points, bands at 7 k-points, spin-polarised): 1.8 min on 16 vCPUs (AMD EPYC)."]}}